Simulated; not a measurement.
{"material": "amorphous Ti₇₉Ta₂₁ oxide", "family": "optical oxide films and glasses", "design": {"base": "Ti", "second": "Ta", "second_percent": 21, "third": null, "third_percent": 0, "fourth": null, "fourth_percent": 0}, "nominal_atomic_percent": {"O": 67.79, "Ta": 6.76, "Ti": 25.44}, "method": "One cell of this glass, which learned potentials quenched from the melt and DFT then relaxed. One cell's values scatter about the glass's. Springs kept the hot anions from pairing. So fast a quench leaves more disorder than a real glass has, and the composition may really crystallise or unmix. VASP then calculated the cells in r²SCAN+rVV10 at one k-point, without spin. A cell counts as relaxed if no force is over 0.15 eV/Å. A learned potential proposes how the ions follow a strain or a field, and directions in which it slides are pinned. That can leave one cell's modulus a fifth too high. The moduli are Voigt's averages, an upper bound. Neighbours are counted within 1.32 times the cation's usual distance to its three nearest anions, and their means are over the cations. The mean bond length averages each kind of bond's median. The formation energy is from the elements' crystals and molecules, whose runs had their own cutoff and k-meshes, with no correction. The electrons' responses are plain r²SCAN's. The spectrum is of independent electrons on a finer mesh, with the empty bands raised by HSE06's shift. Tauc's line is fitted where α is 30,000 to 200,000 per cm, and no gap is given where it ends well below the cells' lowest transitions. The index is at 633 nm, from ε∞ in a finite field, with that spectrum's dispersion.", "check_against_measurements": {"summary": "Against measurements on dense films and bulk glasses of oxides and oxynitrides, this method's mean error, and its root-mean-square error in a change, were: density 1% low and 5% (45 cases); Young's modulus 18% low and 21% (29 cases); index 1% high and 3% (34 cases); dielectric constant κ 3% low and 37% (76 cases); Tauc gap 13% low and 23% (31 cases, and 1 with no value). Over amorphous materials of all sorts, they were 1% high and 2% for 50 bond lengths, and 1% high and 13% for 53 coordination numbers. No formation energy or thermal conductivity was compared.", "properties": {"density": {"bar": "met", "least_change_taken_as_resolved": "12%"}, "Young's modulus": {"bar": "missed, with an error in a change of 21% (23% among films), against a bar of 11% and 64% for predicting no change", "least_change_taken_as_resolved": "26%"}, "refractive index": {"bar": "missed, with an error in a change of 4.1% among films, against a bar of 3.5% and 19% for predicting no change", "least_change_taken_as_resolved": "7%"}, "dielectric constant κ": {"bar": "missed, with an error in a change of 37% (45% among films), against a bar of 15% and 90% for predicting no change", "least_change_taken_as_resolved": "57%"}, "Tauc gap": {"bar": "missed, with an error in a change of 23%, against a bar of 9% and 39% for predicting no change", "least_change_taken_as_resolved": "26%"}, "mean bond length": {"bar": "missed, with an error in a change of 2.7% among films, against a bar of 2% and 22% for predicting no change", "least_change_taken_as_resolved": "4%"}, "mean coordination number": {"bar": "missed, with an error in a change of 13% (15% among films), against a bar of 10% and 69% for predicting no change", "least_change_taken_as_resolved": "17%"}}}, "atoms_in_the_cell": {"O": 65, "Ta": 6, "Ti": 25}, "density_g_per_cm3": 4.997, "youngs_modulus_gpa": 120.0, "mean_coordination": 5.742, "mean_bond_length_angstrom": 1.941, "formation_energy_ev_per_atom": -3.238, "static_dielectric_constant": 31.369, "refractive_index": 2.401, "tauc_gap_ev": 4.103, "bulk_modulus_gpa": 104.134, "shear_modulus_gpa": 45.874, "electronic_dielectric_constant": 5.425, "hse06_gap_between_levels_at_gamma_ev": 4.185, "failures": [], "structure_from_the_learned_potential": {"cubic_cell_side_angstrom": 10.349, "positions_angstrom": {"O": [[10.282, 5.41, 10.252], [3.297, 3.323, 8.64], [5.589, 4.635, 9.587], [2.973, 0.05, 5.551], [8.575, 6.64, 5.73], [6.711, 8.187, 7.957], [5.267, 5.728, 7.257], [2.021, 4.594, 0.826], [2.802, 10.009, 9.308], [3.715, 6.69, 0.115], [7.016, 2.327, 1.648], [8.069, 4.234, 3.557], [5.257, 3.24, 6.902], [5.175, 9.489, 3.322], [3.071, 9.384, 1.875], [0.122, 4.291, 5.861], [9.565, 10.316, 8.185], [5.337, 6.706, 2.417], [4.718, 4.061, 1.444], [6.536, 6.918, 10.24], [5.17, 9.632, 6.439], [3.762, 7.919, 7.471], [2.45, 3.378, 6.147], [0.837, 8.003, 4.845], [5.468, 4.798, 4.463], [3.097, 4.987, 3.319], [9.251, 7.01, 1.345], [7.23, 8.915, 1.496], [1.6, 7.837, 9.239], [1.938, 2.266, 0.508], [4.222, 1.048, 7.829], [0.623, 3.743, 8.528], [1.701, 10.112, 3.611], [9.042, 0.555, 1.921], [1.489, 1.268, 8.187], [7.283, 0.25, 9.642], [1.58, 3.134, 3.474], [7.699, 9.071, 4.201], [3.175, 7.684, 3.905], [1.568, 9.077, 7.112], [2.699, 5.837, 5.87], [0.343, 5.589, 3.49], [0.527, 1.303, 5.651], [7.756, 5.006, 0.927], [8.622, 8.241, 9.795], [9.516, 9.59, 5.646], [9.811, 3.494, 1.805], [5.808, 7.211, 4.977], [7.584, 4.416, 6.255], [7.002, 2.811, 8.943], [8.446, 1.727, 4.301], [9.485, 2.153, 9.974], [4.662, 1.685, 0.006], [3.657, 1.706, 2.522], [2.537, 5.653, 8.384], [0.196, 6.593, 7.387], [0.359, 9.712, 0.259], [7.948, 6.7, 3.397], [10.049, 8.605, 2.881], [8.179, 5.385, 8.436], [4.981, 1.37, 4.68], [1.679, 7.319, 1.377], [7.287, 0.991, 6.808], [9.28, 2.37, 7.209], [4.948, 9.013, 10.22]], "Ta": [[5.95, 2.944, 0.255], [9.206, 9.085, 1.235], [5.502, 1.358, 6.435], [2.87, 3.42, 2.086], [9.112, 5.315, 2.351], [3.689, 0.208, 3.613]], "Ti": [[3.45, 9.767, 7.275], [5.212, 5.906, 0.64], [1.072, 9.829, 5.385], [3.023, 1.726, 9.368], [4.364, 6.243, 3.923], [6.716, 8.87, 9.723], [1.659, 6.219, 10.222], [8.607, 2.16, 2.52], [0.839, 2.689, 7.047], [7.124, 5.381, 4.7], [9.307, 5.391, 6.863], [0.8, 9.809, 8.831], [8.429, 1.395, 8.744], [1.955, 6.995, 7.265], [6.519, 4.442, 7.825], [1.724, 8.252, 2.972], [8.369, 6.346, 10.083], [0.403, 3.448, 10.322], [3.561, 4.459, 7.205], [6.533, 8.299, 3.111], [9.194, 8.032, 4.557], [5.5, 7.714, 6.788], [8.98, 1.057, 5.831], [3.238, 8.637, 0.229], [1.519, 4.602, 4.59]]}}, "structure_relaxed_by_dft": {"cubic_cell_side_angstrom": 10.335, "positions_angstrom": {"O": [[10.244, 5.394, 10.316], [3.23, 3.315, 8.604], [5.56, 4.639, 9.564], [2.986, 0.023, 5.539], [8.598, 6.594, 5.716], [6.711, 8.171, 7.947], [5.247, 5.74, 7.241], [2.038, 4.577, 0.785], [2.789, 10.008, 9.275], [3.704, 6.688, 0.117], [7.009, 2.316, 1.677], [8.089, 4.214, 3.554], [5.234, 3.242, 6.903], [5.18, 9.464, 3.31], [3.06, 9.356, 1.855], [0.114, 4.284, 5.832], [9.538, 10.304, 8.159], [5.332, 6.692, 2.418], [4.715, 4.074, 1.44], [6.527, 6.925, 10.232], [5.179, 9.633, 6.452], [3.755, 7.912, 7.47], [2.429, 3.403, 6.123], [0.86, 7.973, 4.866], [5.469, 4.783, 4.461], [3.095, 4.976, 3.316], [9.198, 7.007, 1.344], [7.222, 8.902, 1.49], [1.607, 7.83, 9.225], [1.93, 2.253, 0.518], [4.199, 1.063, 7.81], [0.552, 3.809, 8.506], [1.697, 10.095, 3.595], [9.041, 0.546, 1.933], [1.45, 1.288, 8.211], [7.27, 0.265, 9.636], [1.567, 3.133, 3.451], [7.703, 9.037, 4.21], [3.191, 7.692, 3.895], [1.563, 9.084, 7.109], [2.704, 5.853, 5.851], [0.334, 5.588, 3.477], [0.54, 1.304, 5.669], [7.711, 4.972, 0.912], [8.619, 8.239, 9.775], [9.524, 9.565, 5.631], [9.8, 3.476, 1.797], [5.813, 7.201, 4.965], [7.575, 4.402, 6.258], [7.0, 2.828, 8.931], [8.432, 1.721, 4.316], [9.474, 2.143, 9.958], [4.668, 1.716, 10.329], [3.656, 1.699, 2.504], [2.531, 5.662, 8.351], [0.184, 6.588, 7.402], [0.377, 9.693, 0.27], [7.94, 6.674, 3.385], [10.055, 8.569, 2.887], [8.151, 5.377, 8.432], [4.969, 1.371, 4.668], [1.65, 7.279, 1.381], [7.291, 1.005, 6.821], [9.275, 2.38, 7.201], [4.933, 9.003, 10.162]], "Ta": [[5.967, 2.968, 0.272], [9.199, 9.07, 1.241], [5.498, 1.349, 6.423], [2.876, 3.406, 2.069], [9.117, 5.301, 2.324], [3.694, 0.193, 3.6]], "Ti": [[3.443, 9.754, 7.28], [5.208, 5.909, 0.642], [1.084, 9.829, 5.37], [3.026, 1.725, 9.358], [4.362, 6.23, 3.931], [6.712, 8.876, 9.71], [1.65, 6.201, 10.207], [8.598, 2.156, 2.539], [0.852, 2.706, 7.057], [7.139, 5.351, 4.688], [9.312, 5.344, 6.878], [0.782, 9.798, 8.824], [8.413, 1.404, 8.723], [1.929, 7.01, 7.224], [6.499, 4.427, 7.814], [1.724, 8.223, 2.969], [8.339, 6.337, 10.064], [0.401, 3.434, 10.306], [3.552, 4.487, 7.194], [6.538, 8.27, 3.11], [9.201, 7.991, 4.561], [5.495, 7.699, 6.784], [8.98, 1.041, 5.839], [3.227, 8.628, 0.203], [1.529, 4.591, 4.571]]}}, "run_times": ["melt and quench on the learned potential PET-MAD-S 1.6 (with VASP's single points, to correct its pressure), 6 runs (96 to 103 atoms): 4,064 to 11,434 s each on 4 vCPUs (AMD EPYC, Intel Xeon).", "r²SCAN+rVV10 relaxation in VASP, 6 runs (96 to 103 atoms): 634 to 6,571 s each on 16 vCPUs (AMD EPYC, Intel Xeon).", "r²SCAN response to a field in VASP, 4 runs (96 to 103 atoms): 1,171 to 1,862 s each on 16 vCPUs (AMD EPYC, Intel Xeon).", "r²SCAN+rVV10 force constants in VASP, 4 runs (96 to 103 atoms): 733 to 1,206 s each on 16 vCPUs (AMD EPYC, Intel Xeon).", "r²SCAN+rVV10 elastic constants in VASP, 6 runs (96 to 103 atoms): 985 to 3,272 s each on 16 vCPUs (AMD EPYC).", "HSE06 levels in VASP, 4 runs (96 to 103 atoms): 158 to 501 s each on 16 vCPUs (AMD EPYC, Intel Xeon).", "r²SCAN optical spectrum in VASP, 4 runs (96 to 103 atoms): 568 to 1,203 s each on 16 vCPUs (AMD EPYC)."]}